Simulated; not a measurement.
{"formula": "Sr3Th2ZrAs6", "space_group": "C2/m", "property": "relaxed structure and formation energy", "method": {"name": "r²SCAN+rVV10", "program": "our DFT code"}, "notes": ["A learned potential took the relaxation's first steps, and DFT finished it. No distortion of lower symmetry was looked for, except any that an order of spins or orbitals brings, so the crystal may be unstable against one.", "The values with spin–orbit coupling rest on a further run, with no atom moved. All the others leave it out. In our tests on ThN and ThTe, the coupling raised the formation energy by 0.01 eV per atom in our DFT code, but by 0.06 and 0.03 in VASP.", "The hull is built from a list of measured and predicted phases of these elements, in the same method. Most of those were relaxed by a learned potential and then loosely by DFT, which in a few left the potential's cell as it was.", "In our tests the cohesive energies of 22 transition metals missed by 0.4 eV per atom on average, and a compound carries its elements' errors in proportion.", "In our tests the cohesive energies of Th to Cm missed by up to 1 eV per atom.", "A label such as Sr1 counts that element's sites, in the structure's order.", "Our list of phases has no other structure of this formula, so none was compared.", "Thorium has no stable isotope, so this crystal is radioactive.", "With spin–orbit coupling a gap in r²SCAN+rVV10 is usually too narrow, so it needn't be nearer the real one than the gap without."], "caution": "Some of these results are doubtful; see the notes after them.", "values": {"formation_energy_eV_per_atom": -1.517, "energy_above_hull_meV_per_atom": 22, "cohesive_energy_eV_per_atom": 5.09, "band_gap_eV": 0.26, "gap_is_direct": false, "least_direct_gap_eV": 0.74, "density_g_per_cm3": 6.31, "volume_Å3_per_atom": 27.81, "magnetic_order": "none", "formation_energy_with_spin_orbit_eV_per_atom": -1.519, "band_gap_with_spin_orbit_eV": 0.14, "least_direct_gap_with_spin_orbit_eV": 0.61, "dimensions_of_bonding": 3, "is_polar": false, "nearest_neighbours_Å": {"Zr–As": 2.83, "Th–As": 2.97, "Sr–As": 3.11}, "neighbours": {"Sr1": "6 As (4 at 3.11 and 2 at 3.24 Å) [SrAs₆ octahedron, angles 82 to 98°]", "Sr2": "6 As (2 at 3.11, 2 at 3.12 and 2 at 3.22 Å) [SrAs₆ octahedron, angles 81 to 96°]", "Th": "6 As at 2.97 Å [ThAs₆ octahedron, angles 83 to 94°]", "Zr": "6 As at 2.83 Å [ZrAs₆ octahedron]", "As1": "1 Zr at 2.83 Å, 2 Th at 2.97 Å and 3 Sr (2 at 3.12 and 1 at 3.24 Å)", "As2": "1 Zr at 2.83 Å, 2 Th at 2.97 Å and 3 Sr (2 at 3.11 and 1 at 3.22 Å)"}, "lowest_mixture_of_other_formulas": [{"formula": "SrThAs2", "space_group": "R-3m", "share_of_atoms": 0.667, "formation_energy_eV_per_atom": -1.611, "structure_is_from": "Alexandria"}, {"formula": "SrZrAs2", "space_group": "R-3m", "share_of_atoms": 0.333, "formation_energy_eV_per_atom": -1.393, "structure_is_from": "Alexandria"}], "energy_above_that_mixture_meV_per_atom": 22}, "structure": {"cell": {"a": 7.354, "b": 12.741, "c": 7.535, "beta": 109.04}, "sites": [["Sr", "2a", 0, 0, 0], ["Sr", "4g", 0, 0.3312, 0], ["Th", "4h", 0, 0.1663, 0.5], ["Zr", "2d", 0, 0.5, 0.5], ["As", "4i", 0.2563, 0, 0.7227], ["As", "8j", 0.2334, 0.3406, 0.7223]], "relaxed_in": "r²SCAN+rVV10", "before_relaxation": {"source": "a calculated one from the Alexandria database", "space_group": "C2/m", "cell": {"a": 7.393, "b": 12.81, "c": 7.584, "beta": 109.02}, "sites": [["Sr", "2a", 0, 0, 0], ["Sr", "4g", 0, 0.3312, 0], ["Th", "4h", 0, 0.1662, 0.5], ["Zr", "2d", 0, 0.5, 0.5], ["As", "4i", 0.2555, 0, 0.7219], ["As", "8j", 0.2333, 0.3404, 0.7213]]}}, "notes_on_the_results": {"notes": ["With a gap as narrow as this crystal's, r²SCAN+rVV10 can put the wrong valley lowest, as it does in Ge.", "Through its 6 As, each Sr shares edges with 6 Sr, 4 Th and 2 Zr, and corners with 4 Th and 2 Zr. Through its 6 As, Th shares edges with 6 Sr, 3 Th and 3 Zr, and corners with 6 Sr. Through its 6 As, Zr shares edges with 6 Sr and 6 Th, and corners with 6 Sr.", "The formation energy is relative to fcc Sr (ferromagnetic in r²SCAN+rVV10, unlike the real metal; the moments lower that metal by about 8 meV per Sr atom), fcc Th, ω-Zr (lower in r²SCAN+rVV10 than its usual form) and grey As.", "No moments survive from a start with parallel spins.", "The band gap is indirect, from Γ to the zone-boundary point k = (0, 1, 0). The least direct gap lies at the zone-boundary point k = (0.5, 0.5, −0.5). Here k is in the reciprocal axes of the conventional cell.", "In r²SCAN+rVV10, a gap as narrow as this crystal's is often half the real one, or less."], "on_the_method": {"known_error": "On compounds with a large volume per atom in our tests, it missed measured formation enthalpies by 0.06 eV per atom and volumes by 1.7% on average. Its competing phases and elements may have used any of our builds. Put on one zero, their energies agreed within 0.13 meV per atom in nine of ten, but about one magnetic run in fifty ended in another state."}}, "run_times": {"relaxation_and_ground_state": ["The learned potential PET-MAD, first guess at the structure, which DFT may not use (12 atoms): 11 s on 4 vCPUs (AMD EPYC).", "Our DFT code, r²SCAN+rVV10 single point, 4 runs (12 atoms): from 12 s (36 k-points) to 22 s (3×3×3 k-mesh, spin-polarised) on 4 vCPUs (Intel Xeon), summing to 68 s.", "Our DFT code, r²SCAN+rVV10 single point, 2 runs (12 atoms): 13 s (5×5×5 k-mesh) and 27 s (192 k-points) on 16 vCPUs (Intel Xeon).", "Our DFT code, r²SCAN+rVV10 relaxation (12 atoms, 63 k-points, 4 steps): 10 s on 16 vCPUs (AMD EPYC).", "Our DFT code, r²SCAN+rVV10 single point with band energies, 2 runs (12 atoms, 80 k-points): 6 s (bands at 32 k-points) and 12 s (bands at 130 k-points) on 16 vCPUs (AMD EPYC).", "Our DFT code, r²SCAN+rVV10+SOC single point with band energies, 2 runs (12 atoms, 36 k-points): 10 s (bands at 11 k-points) and 11 s (with a search for the band edges over many further k-points) on 16 vCPUs (AMD EPYC).", "Together these used 29 vCPU-minutes."]}}